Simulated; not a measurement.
{"series": "the reactions of one O vacancy (at O79, a vacancy of O) in a stack of amorphous Al₂O₃ on amorphous InGa₃Zn₂O₈, by the reagent", "what_changes": "the reagent", "about": "These values are gathered from the members' own records, and the series may have further members that aren't given here. A pair of members is compared in the methods that have both. The methods disagree on it if two put it in opposite orders, each by more than any stated margin, and it's otherwise too close to tell if one is within that margin. Signs are counted likewise. A percentage is null where the mean size is within the margin. Agreement between methods doesn't show that they're right.", "quantities": [{"quantity": "the barrier from the start, in eV", "methods_and_checks": ["Plane-wave PAW DFT, with waves that fade out about a cutoff of 510 eV and end at 561, the one k-point (¼, ¼, ¼) and 0.01 eV of Gaussian smearing. A learned potential proposed each route, and r²SCAN and HSE06 each relaxed its ends and its elastic band, unless a member's note says otherwise. The other hybrids are single points on HSE06's path, and the other functionals on r²SCAN's. Each member has its own lowest route, so the partner atoms can differ, as well as what the series changes. A route has a start and an end. Each is this route's own local minimum, with the reactants or the products side by side, and their lowest form can lie well under it. Against 10 measured activation energies of H₂'s reaction with dangling bonds and of the H's loss, with zero-point terms, HSE06 was 0.35 eV off on average (16% of their size). That missed our marks, but beat predicting no change between like cases. The others' mean misses were: HISS 0.36 eV (17%), r²SCAN 0.39 eV (18%). At the Si and Ge of a channel, its barriers counted from H₂ in the gas were on average 0.33 eV too low (21%), and its energies to free an H atom 0.48 eV too high (18%). Some of the measured barriers count from H₂ dissolved in the oxide, which could move that first error by 0.1 eV (6%) either way. Those are all in Si, SiGe, SiC or SiO₂, and no other material's, passivant's or step's energy was checked."], "members": [{"member": "H that leaves", "note": "The step is H in the O vacancy → the vacancy + H on a nearby anion, in a cell of charge +1. The two paths differ in whether Al156–H271 changes, so some of the functionals' spread may come from that.", "HSE06": 2.43, "HISS": 2.67, "r²SCAN": 2.49}, {"member": "a proton that strips its H", "note": "The step is H in the O vacancy + H on a nearby anion → the vacancy + H₂, in a cell of charge +2. In HSE06 and r²SCAN the end's H₂ is stretched, so it is bound to the site and not free. In r²SCAN another route's start, with the reactants placed otherwise, lies 0.38 eV under this one's, so the barrier from there is that much higher. In r²SCAN another route's end, with the products placed otherwise, lies 0.24 eV under this one's, so the barrier from there is that much higher."}]}, {"quantity": "the reverse barrier, in eV", "methods_and_checks": ["Plane-wave PAW DFT, with waves that fade out about a cutoff of 510 eV and end at 561, the one k-point (¼, ¼, ¼) and 0.01 eV of Gaussian smearing. A learned potential proposed each route, and r²SCAN and HSE06 each relaxed its ends and its elastic band, unless a member's note says otherwise. The other hybrids are single points on HSE06's path, and the other functionals on r²SCAN's. Each member has its own lowest route, so the partner atoms can differ, as well as what the series changes. A route has a start and an end. Each is this route's own local minimum, with the reactants or the products side by side, and their lowest form can lie well under it. Against 10 measured activation energies of H₂'s reaction with dangling bonds and of the H's loss, with zero-point terms, HSE06 was 0.35 eV off on average (16% of their size). That missed our marks, but beat predicting no change between like cases. The others' mean misses were: HISS 0.36 eV (17%), r²SCAN 0.39 eV (18%). At the Si and Ge of a channel, its barriers counted from H₂ in the gas were on average 0.33 eV too low (21%), and its energies to free an H atom 0.48 eV too high (18%). Some of the measured barriers count from H₂ dissolved in the oxide, which could move that first error by 0.1 eV (6%) either way. Those are all in Si, SiGe, SiC or SiO₂, and no other material's, passivant's or step's energy was checked."], "members": [{"member": "H that leaves", "note": "The step is H in the O vacancy → the vacancy + H on a nearby anion, in a cell of charge +1. The two paths differ in whether Al156–H271 changes, so some of the functionals' spread may come from that.", "HSE06": 0.12, "HISS": 0.13, "r²SCAN": 0.05}, {"member": "a proton that strips its H", "note": "The step is H in the O vacancy + H on a nearby anion → the vacancy + H₂, in a cell of charge +2. In HSE06 and r²SCAN the end's H₂ is stretched, so it is bound to the site and not free. In r²SCAN another route's start, with the reactants placed otherwise, lies 0.38 eV under this one's, so the barrier from there is that much higher. In r²SCAN another route's end, with the products placed otherwise, lies 0.24 eV under this one's, so the barrier from there is that much higher.", "HSE06": 0.09, "HISS": 0.08, "r²SCAN": 0.1}], "agreement": {"margin": 0.05, "all methods": {"on_each_member's_sign": {"agree": 1, "disagree": 0, "too_close_to_tell": 1}, "on_each_pair's_order": {"agree": 0, "disagree": 0, "too_close_to_tell": 1}}, "HISS against HSE06": {"on_each_member's_sign": {"agree": 2, "disagree": 0}, "on_each_pair's_order": {"agree": 0, "disagree": 0, "too_close_to_tell": 1}, "mean_difference": 0.0, "mean_absolute_difference_as_percent_of_the_mean_size": 9.5, "mean_absolute_difference_in_changes_between_members_as_percent_of_their_mean_size": null}, "r²SCAN against HSE06": {"on_each_member's_sign": {"agree": 1, "disagree": 0, "too_close_to_tell": 1}, "on_each_pair's_order": {"agree": 0, "disagree": 0, "too_close_to_tell": 1}, "mean_difference": -0.03, "mean_absolute_difference_as_percent_of_the_mean_size": 38.1, "mean_absolute_difference_in_changes_between_members_as_percent_of_their_mean_size": null}}}, {"quantity": "the reaction energy, in eV", "methods_and_checks": ["Plane-wave PAW DFT, with waves that fade out about a cutoff of 510 eV and end at 561, the one k-point (¼, ¼, ¼) and 0.01 eV of Gaussian smearing. A learned potential proposed each route, and r²SCAN and HSE06 each relaxed its ends and its elastic band, unless a member's note says otherwise. The other hybrids are single points on HSE06's path, and the other functionals on r²SCAN's. Each member has its own lowest route, so the partner atoms can differ, as well as what the series changes. A route has a start and an end. Each is this route's own local minimum, with the reactants or the products side by side, and their lowest form can lie well under it. Against 10 measured activation energies of H₂'s reaction with dangling bonds and of the H's loss, with zero-point terms, HSE06 was 0.35 eV off on average (16% of their size). That missed our marks, but beat predicting no change between like cases. The others' mean misses were: HISS 0.36 eV (17%), r²SCAN 0.39 eV (18%). At the Si and Ge of a channel, its barriers counted from H₂ in the gas were on average 0.33 eV too low (21%), and its energies to free an H atom 0.48 eV too high (18%). Some of the measured barriers count from H₂ dissolved in the oxide, which could move that first error by 0.1 eV (6%) either way. Those are all in Si, SiGe, SiC or SiO₂, and no other material's, passivant's or step's energy was checked."], "members": [{"member": "H that leaves", "note": "The step is H in the O vacancy → the vacancy + H on a nearby anion, in a cell of charge +1. The two paths differ in whether Al156–H271 changes, so some of the functionals' spread may come from that.", "HSE06": 2.31, "HISS": 2.54, "r²SCAN": 2.45}, {"member": "a proton that strips its H", "note": "The step is H in the O vacancy + H on a nearby anion → the vacancy + H₂, in a cell of charge +2. In HSE06 and r²SCAN the end's H₂ is stretched, so it is bound to the site and not free. In r²SCAN another route's start, with the reactants placed otherwise, lies 0.38 eV under this one's, so the barrier from there is that much higher. In r²SCAN another route's end, with the products placed otherwise, lies 0.24 eV under this one's, so the barrier from there is that much higher.", "HSE06": 1.05, "HISS": 1.12}]}]}